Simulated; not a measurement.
{"formula": "ScO(OH)", "space_group": "Pnma", "property": "relaxed structure and formation energy", "method": {"name": "r²SCAN", "program": "dft", "known_error": "On oxides and halides in our tests, it missed measured formation enthalpies by 0.07 eV per atom and volumes by 1% on average. Its competing phases and elements may have used any of our builds. Put on one zero, their energies agreed within 0.13 meV per atom in nine of ten, but about one magnetic run in fifty ended in another state."}, "notes": ["A learned potential took the relaxation's first steps, and DFT finished it. No distortion of lower symmetry was looked for, except any that an order of spins or orbitals brings, so the crystal may be unstable against one.", "The hull is built from a list of measured and predicted phases of these elements, in the same method. Most of those were relaxed by a learned potential and then loosely by DFT, which in a few left the potential's cell as it was.", "In our tests the cohesive energies of 22 transition metals missed by 0.4 eV per atom on average, and a compound carries its elements' errors in proportion.", "The formation energy leaves out zero-point energy, which matters with so much hydrogen.", "A label such as O1 counts that element's sites, in the structure's order.", "The formation energy is relative to hcp Sc (ferromagnetic in r²SCAN, unlike the real metal; the moments lower that metal by about 40 meV per Sc atom), O₂ molecules and H₂ molecules.", "The relaxed crystal is itself among the listed phases, one from the Materials Project.", "The gap in r²SCAN is typically 20 to 30% too narrow, by our tests."], "structure": {"cell": {"a": 10.304, "b": 3.213, "c": 4.781}, "sites": [["Sc", "4c", 0.1456, 0.25, 0.0681], ["O", "4c", 0.3046, 0.25, 0.8108], ["O", "4c", 0.4416, 0.25, 0.3084], ["H", "4c", 0.4111, 0.25, 0.1138]], "relaxed_in": "r²SCAN", "before_relaxation": {"source": "a calculated one from the Materials Project", "space_group": "Pnma", "cell": {"a": 10.315, "b": 3.22, "c": 4.767}, "sites": [["Sc", "4c", 0.1443, 0.25, 0.0724], ["O", "4c", 0.3059, 0.25, 0.8186], ["O", "4c", 0.4402, 0.25, 0.309], ["H", "4c", 0.4075, 0.25, 0.114]]}}, "values": {"formation_energy_eV_per_atom": -2.817, "energy_above_hull_meV_per_atom": 0, "cohesive_energy_eV_per_atom": 5.83, "band_gap_eV": 5.22, "gap_is_direct": false, "least_direct_gap_eV": 5.26, "density_g_per_cm3": 3.27, "volume_Å3_per_atom": 9.89, "magnetic_order": "none", "dimensions_of_bonding": 3, "is_polar": false, "nearest_neighbours_Å": {"O–H": 0.98, "Sc–O": 2.05}, "neighbours": {"Sc": "6 O (3 at 2.05, 1 at 2.18 and 2 at 2.22 Å) [ScO₆ octahedron, angles 76 to 103°]", "O1": "1 H at 1.82 Å (bonded to another atom) and 3 Sc at 2.05 Å", "O2": "1 H at 0.98 Å and 3 Sc (1 at 2.18 and 2 at 2.22 Å)", "H": "1 O at 0.98 Å, facing 1 O at 1.82 Å (O–H···O 161°)"}, "shortest_distances_of_other_pairs_Å": {"Sc–Sc": 3.21}, "lowest_mixture_of_other_formulas": [{"formula": "Sc(OH)3", "space_group": "R-3", "share_of_atoms": 0.583, "formation_energy_eV_per_atom": -2.062, "structure_is_from": "the Materials Project"}, {"formula": "Sc2O3", "space_group": "Ia-3", "share_of_atoms": 0.417, "formation_energy_eV_per_atom": -3.857, "structure_is_from": "the Materials Project"}], "energy_above_that_mixture_meV_per_atom": -7}, "measured": ["Measured on ScOOH (orthorhombic, Cmcm): density 3020 kg/m³.", "Measured on ScO(OH) (orthorhombic): formation enthalpy -1093.3 kJ/mol (298 K)."], "notes_on_the_results": {"notes": ["Through its 6 O, Sc shares edges with 4 Sc, and corners with 4 Sc (Sc–O–Sc 123°).", "Another structure of this formula, one from the Materials Project in space group Cmc2_1, lies 8 meV per atom above the crystal.", "No moments survive from a start with parallel spins.", "The band gap is indirect, from Γ to a point near k = (0, 0.48, 0). The least direct gap lies at Γ. Here k is in the reciprocal axes of the conventional cell."]}, "run_times": {"relaxation_and_ground_state": ["The learned potential PET-MAD, first guess at the structure, which DFT may not use (16 atoms): 10 s on 4 vCPUs (Intel Xeon).", "r²SCAN single point, 2 runs (16 atoms): 7 s (64 k-points, spin-polarised) and 23 s (240 k-points) on 4 vCPUs (AMD EPYC).", "r²SCAN relaxation (16 atoms, 64 k-points, 6 steps): 8 s on 4 vCPUs (Intel Xeon 6975P-C).", "r²SCAN single point with band energies, 3 runs (16 atoms, 64 k-points): from 6 s (bands at 25 k-points) to 14 s (bands at 7 k-points) on 4 vCPUs, summing to 29 s.", "Together these used 5.1 vCPU-minutes."]}}